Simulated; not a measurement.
{"formula": "KMnAlF6", "space_group": "Pnma", "property": "orbital make-up of the electronic states", "method": {"name": "r²SCAN+U (U = 1.7 eV on Mn), with Löwdin's projections of the states", "program": "our DFT code", "known_error": "In our tests on eleven compounds of Cr to Ni, VASP's U, which acts on other orbitals than our DFT code's, gave the d states 1 to 9 points more of the valence edge, in one made the lowest empty state another band's, and moved the d states' centre up by up to 0.4 eV and the anion's p down by up to 0.6 in the five where those were compared, while another choice of orbitals often changes a share by 10 to 60% of itself."}, "notes": ["Our DFT code projects the states on free atoms' orbitals, made orthogonal by Löwdin's method, and our own script averages over energy, so counts and shares are approximate.", "A shell's centre is the mean energy of the middle 80% of its filled states, over all its element's atoms, and its marks are the means around their 10% and 90% points. Its count includes its share of the bonds, so a formally empty shell has one too.", "What a shell has below the lowest energy that is counted, as in the 2s bands of N, O and F, is left out, so its count can be short.", "Energies are from the valence-band top, and states are counted down to −12 eV, or −17 for K 3p. A shell may have gaps between its marks, so its centre is a mean and needn't be a level. Weight in a distant band can pull a mark far out, and the centre too.", "The U lowers the filled states of the shell that it acts on and raises the empty ones, so these figures depend on its size.", "The shares of the highest filled and the lowest empty state are means over any states that are degenerate with them. Those within 0.3 eV can differ, since a flatter band nearby can outweigh that state.", "The remaining notes are on the crystal's structure and ground state.", "In our tests on five chlorides and bromides, the gap in r²SCAN with a U was up to 1.5 eV too narrow. We have tested no fluoride, whose gap may be several eV too narrow.", "r²SCAN+U can choose the wrong magnetic order, or give one to a crystal that really has none."], "caution": "Some of these results are doubtful; see the notes after them.", "values": {"filled_shells": {"K 3p": {"electrons_per_atom": 6.0, "centre_eV": -12.24, "lower_mark_eV": -12.3, "upper_mark_eV": -12.2}, "Mn 3d": {"electrons_per_atom": 5.1, "centre_eV": -1.78, "lower_mark_eV": -5.0, "upper_mark_eV": -0.2}, "Al 3p": {"electrons_per_atom": 0.5, "centre_eV": -6.12, "lower_mark_eV": -7.7, "upper_mark_eV": -4.4}, "F 2p": {"electrons_per_atom": 5.7, "centre_eV": -4.56, "lower_mark_eV": -6.5, "upper_mark_eV": -3.2}}, "shares_within_0.3_eV_of_the_valence_band_top_percent": {"Mn 3d": 69, "F 2p": 28, "the rest": 3}, "shares_within_0.3_eV_of_the_conduction_band_bottom_percent": {"Mn 3d": 4, "F 2p": 3, "Al 3p": 1, "the rest": 92}, "shares_of_the_highest_filled_state_percent": {"Mn 3d": 69, "F 2p": 29, "the rest": 3}, "shares_of_the_lowest_empty_state_percent": {"Mn 3d": 2, "F 2p": 1, "the rest": 96}}, "structure": {"cell": {"a": 7.043, "b": 7.047, "c": 9.719}, "sites": [["K", "4c", -0.0257, 0.25, 0.3798], ["Mn", "4c", 0.3079, 0.25, 0.7648], ["Al", "4a", 0, 0, 0], ["F", "4c", 0.0714, 0.25, 0.6459], ["F", "4c", 0.4359, 0.25, 0.4998], ["F", "8d", 0.1039, 0.0198, 0.1684], ["F", "8d", 0.2268, 0.0531, 0.9246]], "relaxed_in": "r²SCAN+U (U = 1.7 eV on Mn)", "starting_structure": "a guess, made by putting other elements into another crystal's structure, and relaxing or resizing it with learned potentials"}, "ground_state": {"method": "r²SCAN+U", "program": "our DFT code", "energy_above_hull_meV_per_atom": 0, "magnetic_order": "antiferromagnetic"}, "notes_on_the_results": {"notes": ["The highest energy at which K 3p holds most of the states is −12.19 eV, and the next band begins 3.70 eV above that.", "The rest of the states lies in shells that aren't named, such as most elements' outer s, or in no orbital, as between the atoms. At the conduction-band bottom it is so large that the named shells are a poor description. Most metals' empty p shells aren't projected on, so their neighbours' counts and shares take in part of that weight."]}, "run_times": {"this_property": ["Our DFT code, r²SCAN+U single point with density of states (36 atoms, 48 k-points, 384-point k-mesh for the density of states, spin-polarised): 7.3 min on 16 vCPUs (Intel Xeon)."]}}